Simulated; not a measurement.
{"formula": "La2YFeBi", "space_group": "P4/mmm", "property": "orbital make-up of the electronic states", "method": {"name": "r²SCAN+rVV10, with Löwdin's projections of the states", "program": "our DFT code", "known_error": "In our tests on 61 crystals, our DFT code and VASP agreed within 0.05 eV on a centre and 1 point on a share nine times in ten, but another choice of orbitals often changes a share by 10 to 60% of itself, and typically moves a centre by 0.1 eV, or by 0.3 for an early metal's d and 0.7 for a metal's p."}, "notes": ["Our DFT code projects the states on free atoms' orbitals, made orthogonal by Löwdin's method, and our own script averages over energy, so counts and shares are approximate.", "A shell's centre is the mean energy of the middle 80% of its filled states, over all its element's atoms, and its marks are the means around their 10% and 90% points. Its count includes its share of the bonds, so a formally empty shell has one too.", "Energies are from the Fermi level, and states are counted down to −12 eV, or −17 for La 5d, Y 4d, Bi 6s and Bi 6p. A shell may have gaps between its marks, so its centre is a mean and needn't be a level. Weight in a distant band can pull a mark far out, and the centre too.", "Densities of states are of both spins, and are converged to about 5%, except beside narrow peaks and in dips. Those at the Fermi level are averaged over about 0.1 eV, so beside a steep edge they take in its tail.", "The rest of the states lies in shells that aren't named, such as most elements' outer s, or in no orbital, as between the atoms. Most metals' empty p shells aren't projected on, so their neighbours' counts and shares take in part of that weight.", "The d shells of La and Y are wide enough to take in part of the neighbours' states, so their weight in the filled states and at the Fermi level can be too high.", "The f shell of La is empty in the free atom, so its count is mixed in from other states, and its weight in the filled states and at the Fermi level depends much on the projection.", "These states are calculated without spin–orbit coupling, which would split Bi 6p.", "The remaining notes are on the crystal's structure and ground state.", "r²SCAN puts the magnetic metals Cr, Fe and Co too low in energy beside many of their compounds, so one that has been made can seem unstable, most of all where that element is among its competing phases."], "structure": {"cell": {"a": 5.001, "c": 5.532}, "sites": [["La", "2e", 0, 0.5, 0.5], ["Y", "1a", 0, 0, 0], ["Fe", "1b", 0, 0, 0.5], ["Bi", "1c", 0.5, 0.5, 0]], "relaxed_in": "r²SCAN+rVV10", "starting_structure": "a calculated one from the Alexandria database"}, "values": {"filled_shells": {"La 5d": {"electrons_per_atom": 2.5, "centre_eV": -2.02, "lower_mark_eV": -4.0, "upper_mark_eV": -0.3}, "La 4f": {"electrons_per_atom": 0.3, "centre_eV": -1.25, "lower_mark_eV": -2.4, "upper_mark_eV": -0.2}, "Y 4d": {"electrons_per_atom": 1.8, "centre_eV": -1.96, "lower_mark_eV": -5.0, "upper_mark_eV": -0.4}, "Fe 3d": {"electrons_per_atom": 7.0, "centre_eV": -1.75, "lower_mark_eV": -2.7, "upper_mark_eV": -0.8}, "Bi 6s": {"electrons_per_atom": 1.7, "centre_eV": -10.98, "lower_mark_eV": -11.1, "upper_mark_eV": -10.9}, "Bi 6p": {"electrons_per_atom": 3.8, "centre_eV": -2.61, "lower_mark_eV": -3.6, "upper_mark_eV": -1.6}}, "states_at_the_fermi_level_per_eV_per_atom": 0.68, "mean_states_per_eV_per_atom_in_ranges_from_the_fermi_level": {"−1.5 to 0 eV": 0.78, "−0.3 to 0 eV": 0.72, "0 to 0.3 eV": 0.55, "0 to 1.5 eV": 0.86}, "shares_at_the_fermi_level_percent": {"La 5d": 44, "Fe 3d": 17, "Y 4d": 14, "La 4f": 8, "Bi 6p": 3, "the rest": 15}, "states_at_the_fermi_level_per_eV_per_atom_of_its_element": {"La 5d": 0.74, "La 4f": 0.13, "Y 4d": 0.47, "Fe 3d": 0.59, "Bi 6s": 0.008, "Bi 6p": 0.086}}, "ground_state": {"method": "r²SCAN+rVV10", "program": "our DFT code", "energy_above_hull_meV_per_atom": 189, "magnetic_order": "none"}, "notes_on_the_results": {"notes": ["Within 1.5 eV of the Fermi level the density of states, per eV and atom and averaged over about 0.1 eV, is highest (1.75) at the upper end of that range. Within 1.5 eV of the Fermi level it is lowest (0.30) at +0.65 eV."]}, "run_times": {"this_property": ["Our DFT code, r²SCAN+rVV10 single point with density of states (5 atoms, 7×7×7 k-mesh, 2,028-point k-mesh for the density of states): 54 s on 4 vCPUs (Intel Xeon)."]}}